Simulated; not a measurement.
{"step": "CH3OH* → CH3* + OH*", "covered_by": "hfac*, 3 in the cell, or 1.9 a nm²", "abbreviations": {"hfac": "hexafluoroacetylacetonate, C5HO2F6"}, "face": "Ir(111)", "about": "Part of a network of reactions for the thermal atomic layer deposition of Ir on itself. The slab was cut from the crystal at rev-vdW-DF2's lattice (a = 3.859 Å), and is 11.1 Å thick, with its lowest 67% of atoms held. In rev-vdW-DF2's tests of this slab with Cl, CO and an adatom, a finer k-mesh than the energies' moved an energy of adsorption by up to 0.02 eV (1.0%), a wider cell (where the site was the same) by 0.05 eV (2.3%), and more held layers by 0.06 eV (2.9%), where the percentages are of those energies' mean size.", "method": "Plane-wave PAW DFT in our DFT code. rev-vdW-DF2 made the structures and vibrations, from starts that learned potentials proposed, and r²SCAN+rVV10, optB88-vdW and RPBE are single points on those structures. optB88-vdW is close kin to rev-vdW-DF2, so their agreement shows little. RPBE has no dispersion, so it binds large fragments too weakly, to the slab and to each other. A star marks what is adsorbed. Energies are electronic, with no zero-point energy unless they say so. PET-MAD ran with D3 dispersion. The slab is Ir150, with its lowest 100 atoms held, in a cell of 1.61 nm² by 30 Å, with a dipole correction. Its k-mesh is 2×2 shifted for structures and 3×3 shifted for energies, which are extrapolated from a Gaussian smearing of 0.2 eV. Each energy had a search for lower electronic states. rev-vdW-DF2's also tested for a magnet, and the other methods have spin only where it found one. In a bond or a structure the slab's atoms are marked (s) and the layer's (l), and z is from the slab's highest atom under the layer alone. Atoms count as bonded within 1.22 times the sum of their covalent radii plus 0.1 Å, and hollows of different stacking aren't told apart. Wavenumbers are with the slab held still, so by the reduced mass the stretch of a bond to one of its atoms is too low, by up to about half where that atom is much the lighter. The layer is held still too, so the stretch of a heavy atom's bond to one of its light atoms can be several times too low. The layer's copies are spectators, and whatever the equation names is added to them. Every structure has that same count, which stay whole on the slab but are arranged anew, and its energy is taken against the layer alone, as its own search arranged it, which needn't be the lowest way. What is added can squeeze the spectators into the rest of a small cell, which can cost more than on a wide face at this coverage. Only a metal atom that is added, bare or in a complex, may bond to spectators, and not if one of its ligands is their like. Any other bond to one counts as another species, and so as another step. Whether such a layer would form, or last at a process's temperature, isn't tested here. Each reactant and product is at its lowest found, in a cell of its own with the whole layer.", "the_layer_alone_in_rev-vdW-DF2": {"copies_by_their_bonds": {"C to 1 Ir (×2); O to 1 Ir (×2)": 3}}, "search": "The learned potential PET-MAD began 18 scans and 40 guesses with the bonds half made, tried tops in 112 further arrangements of the spectators, and refined the lowest. DFT tried 3 of its lowest paths, and a lower one may exist. Moves between sites, of the spectators too, are taken to be faster than the step.", "known_errors": ["Against 15 barriers of small molecules on Ru, Rh, Ir and NiAl, derived from measurements (three are those of functionals that match molecular beams, one of them RPBE), the mean absolute error was 0.41 eV (46% of the mean size) in rev-vdW-DF2, 0.50 (55%) in r²SCAN+rVV10, 0.35 (39%) in optB88-vdW and 0.16 (18%) in RPBE. On average rev-vdW-DF2 put the 7 from the gas 0.56 eV (77%) too low, the 5 splittings on the surface 0.29 eV (31%) too low and the 3 recombinations 0.28 eV (22%) too high. In rev-vdW-DF2, 29 differences between them of over 0.2 eV (0.87 on average) were 58% off, and 86% had the right sign. So rev-vdW-DF2 missed our pass mark (0.2 eV and 25%, with differences under 50% off and 85% right in sign). RPBE met it. Trends between faces are barely tested. No measured case had a halogen, a precursor or a large ligand, or was on Mo or a silicide.", "That check is of clean faces. Among spectators only two values were checked, water's binding among O on Ru and CO's barrier to burning among O on Rh (with 0.44 of a layer, against the measured 0.5), and the mean absolute error was 0.18 eV (20% of the mean size) in rev-vdW-DF2, 0.33 (37%) in r²SCAN+rVV10, 0.18 (21%) in optB88-vdW and 0.27 (30%) in RPBE. These are too few for a pass.", "A lower arrangement may exist. A fragment that is no step's reactant has seldom had such a start.", "Of 161 random states and tops on covered faces, a search twice as long from another seed found one lower by over 0.1 eV for 29 (18%), by 1.12 eV at most, and only a higher one for 25. It found one for 1 of the 2 that had none.", "In 14 random cases with no spin in the narrower cells, VASP's r²SCAN+rVV10 gave the saddles' heights over their two ends within 0.008 eV of this program's on average (1.0% of their mean size), and 0.04 eV at worst."], "outcome": "The top is a saddle that was converged on DFT's forces, with a negative curvature along its mode. DFT relaxations from its two sides gave the structures before and after it. Those could stop at 0.05 eV/Å, so either may be a shelf and no true minimum.", "top_above_the_reactants_eV": {"covered": {"rev-vdW-DF2": 2.14, "r²SCAN+rVV10": 2.27, "optB88-vdW": 2.15, "RPBE": 2.31, "range": "0.17 eV, 8% of their mean size (0.13 eV without RPBE)"}, "clean": {"rev-vdW-DF2": 2.15, "r²SCAN+rVV10": 2.31, "optB88-vdW": 2.13, "RPBE": 2.28}}, "top_above_the_free_molecule_eV": {"covered": {"rev-vdW-DF2": 1.22, "r²SCAN+rVV10": 1.04, "optB88-vdW": 1.15, "RPBE": 2.58, "range": "1.54 eV, 103% of their mean size (0.18 eV without RPBE)", "signs": "agree"}, "clean": {"rev-vdW-DF2": 1.44, "r²SCAN+rVV10": 1.41, "optB88-vdW": 1.41, "RPBE": 2.24}}, "top_above_the_products_eV": {"covered": {"rev-vdW-DF2": 1.88, "r²SCAN+rVV10": 2.07, "optB88-vdW": 1.86, "RPBE": 1.87, "range": "0.21 eV, 11% of their mean size (0.21 eV without RPBE)"}, "clean": {"rev-vdW-DF2": 2.18, "r²SCAN+rVV10": 2.41, "optB88-vdW": 2.16, "RPBE": 2.17}}, "reaction_energy_eV": {"covered": {"rev-vdW-DF2": 0.26, "r²SCAN+rVV10": 0.2, "optB88-vdW": 0.29, "signs": "agree"}, "clean": {"rev-vdW-DF2": -0.03, "r²SCAN+rVV10": -0.1, "optB88-vdW": -0.03, "RPBE": 0.11}}, "rise_of_the_top_from_the_clean_face_eV": {"rev-vdW-DF2": -0.22, "r²SCAN+rVV10": -0.37, "optB88-vdW": -0.26, "RPBE": 0.35, "range": "0.72 eV, 240% of their mean size (0.15 eV without RPBE)", "signs": "differ, but only by RPBE's"}, "rates": {"about": "By transition-state theory, at kT/h over the highest in free energy of the top and the two sides, with no tunnelling, diffusion or count of equivalent paths. Where two fragments meet, a constant is per site, and is to be multiplied by both coverages. The adsorbate's atoms vibrate harmonically on a rigid slab, with imaginary modes and those under 50 cm⁻¹ raised to that, which understates the entropy of what is loosely bound. They leave out the layer's own vibrations and the entropy of its arrangements.", "°C": [200, 300, 400], "forward": {"rev-vdW-DF2_zero_point_change_to_the_top_eV": -0.13, "rev-vdW-DF2_prefactor_over_the_top_at_300_°C_per_s": "5.7e+12", "log10_rate_constant_per_s": {"rev-vdW-DF2": [-8.7, -4.9, -2.2], "r²SCAN+rVV10": [-10.1, -6.1, -3.2], "optB88-vdW": [-8.8, -5.0, -2.3], "RPBE": [-10.6, -6.5, -3.5], "range": [1.9, 1.6, 1.3], "range_without_RPBE": [1.4, 1.2, 1.0]}}, "backward": {"rev-vdW-DF2_zero_point_change_to_the_top_eV": -0.02, "rev-vdW-DF2_prefactor_over_the_top_at_300_°C_per_s": "7.5e+12", "log10_rate_constant_per_s": {"rev-vdW-DF2": [-6.9, -3.4, -1.0], "r²SCAN+rVV10": [-8.9, -5.1, -2.4], "optB88-vdW": [-6.7, -3.3, -0.9], "RPBE": [-6.9, -3.4, -1.0], "range": [2.2, 1.8, 1.5], "range_without_RPBE": [2.2, 1.8, 1.5]}}, "from_the_gas": {"about": "Of an ideal gas that is trapped at every collision, and then either leaves or takes this step, on 15 sites a nm². It assumes a free way to where the path begins, which may be a ready hole in the layer, so the real chance may be orders of magnitude lower.", "collisions_per_site_and_s_at_10_Pa": [14000.0, 13000.0, 12000.0], "log10_chance_per_collision_if_the_way_in_is_free": {"rev-vdW-DF2": [-16.7, -14.4, -12.7], "r²SCAN+rVV10": [-14.8, -12.8, -11.4], "optB88-vdW": [-15.9, -13.8, -12.2], "RPBE": [-31.2, -26.4, -23.0], "range": [16.4, 13.6, 11.6], "range_without_RPBE": [1.9, 1.6, 1.3]}}}, "in_rev-vdW-DF2": {"apart": {"CH3OH*": "O to 1 Ir", "CH3*": "C to 1 Ir", "OH*": "O to 1 Ir"}, "along_the_path": {"before": {"eV_against_the_top_on_the_structures_mesh": -2.13, "parting_C1–O5_Å": 1.45, "bonded": "O to 1 Ir"}, "top": {"eV_against_the_top_on_the_structures_mesh": 0.0, "parting_C1–O5_Å": 2.0, "bonded": "O to 2 Ir"}, "after": {"eV_against_the_top_on_the_structures_mesh": -1.58, "parting_C1–O5_Å": 2.85, "bonded": "C to 2 Ir; H to 1 Ir; O to 2 Ir"}}, "at_the_top": {"bonds_to_the_slab_Å": {"O5–Ir(s)": [2.13, 2.27]}, "own_bonds_Å": {"C1–H2": 1.09, "C1–H3": 1.09, "C1–H4": 1.09, "O5–H6": 1.03}, "bader_charge_e": 0.04, "bader_charges_e": {"C1": 0.04, "H2": 0.1, "H3": 0.1, "H4": 0.1, "O5": -0.9, "H6": 0.61}, "work_function_eV": {"the_layer_alone": 6.14, "with_it": 5.87}, "wavenumbers_cm-1": "595i 114 127 148 204 299 419 676 807 1099 1139 1173 1352 1370 2593 2984 3127 3178", "to_the_nearest_spectators_Å": ["H6–O(l) 1.53", "O5–F(l) 3.15", "C1–O(l) 3.15"], "structure_Å": "C1 0.00 0.00 2.68; H2 -0.99 -0.25 2.30; H3 0.40 -0.72 3.40; H4 0.20 1.05 2.86; O5 1.72 -0.25 1.68; H6 1.91 -1.21 1.98; Ir(s) 0.38 -0.27 0.04; Ir(s) 3.12 -0.26 -0.11; O(l) 2.22 -2.71 1.89; F(l) 3.87 1.36 3.33; O(l) -0.84 -2.97 2.01"}}, "notes": ["Some of the clean face's values are from a cell of another width.", "In RPBE the reactant lies above the free molecule at this structure, so barriers and rates from that state mean little there."], "run_times": ["a search for a fragment's layers with the learned potential PET-MAD (234 atoms): 5,997 s on 16 vCPUs (AMD EPYC).", "anneals by molecular dynamics, and relaxations with a learned potential, and not DFT (192 atoms): 169 s on one shared H100.", "relaxations with a learned potential, and not DFT (192 atoms): 3 s on one shared H100.", "rev-vdW-DF2 relaxation of a slab in our DFT code, 4 runs (192 atoms): 476 to 725 s each on 16 vCPUs (AMD EPYC).", "a run of our DFT code that needed more memory, 3 runs (192 to 198 atoms): 288 to 481 s each on 16 vCPUs (AMD EPYC).", "a run of our DFT code that needed more memory (192 atoms): 1,212 s on 32 vCPUs (AMD EPYC).", "rev-vdW-DF2 single point on a slab in our DFT code, with a search for lower electronic states (192 atoms): 1,584 s on 60 vCPUs (Intel Xeon).", "a search for a fragment's poses with the learned potential PET-MAD (156 atoms): 362 s on 16 vCPUs (AMD EPYC).", "a search for a step's saddles with the learned potential PET-MAD, 2 runs (156 to 198 atoms): 5,735 to 7,093 s each on 16 vCPUs (AMD EPYC, Intel Xeon).", "a search for a fragment's poses among spectators with the learned potential PET-MAD (198 atoms): 1,275 s on 16 vCPUs (AMD EPYC).", "rev-vdW-DF2 search for a saddle and its ends in our DFT code, with the learned potential PET-MAD choosing the steps (198 atoms): 2,973 s on 16 vCPUs (AMD EPYC).", "rev-vdW-DF2 single point on a slab in our DFT code, with a search for lower electronic states, 2 runs (192 to 198 atoms): 870 to 1,171 s each on 32 vCPUs (AMD EPYC).", "r²SCAN+rVV10 single point on a slab in our DFT code, with a search for lower electronic states, 2 runs (192 to 198 atoms): 729 to 1,039 s each on 16 vCPUs (AMD EPYC).", "optB88-vdW single point on a slab in our DFT code, with a search for lower electronic states, 2 runs (192 to 198 atoms): 303 to 357 s each on 16 vCPUs (AMD EPYC).", "RPBE single point on a slab in our DFT code, with a search for lower electronic states, 2 runs (192 to 198 atoms): 235 to 304 s each on 16 vCPUs (AMD EPYC).", "rev-vdW-DF2 single point on a slab in our DFT code, with a search for lower electronic states (192 atoms): 203 s on 16 vCPUs (AMD EPYC).", "rev-vdW-DF2 force constants of an adsorbate by finite differences in our DFT code (198 atoms): 4,553 s on 16 vCPUs (Intel Xeon)."]}